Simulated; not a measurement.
{"formula": "Ba2IrAgZn6", "space_group": "Fm-3m", "property": "orbital make-up of the electronic states", "method": {"name": "r²SCAN, with Löwdin's projections of the states", "program": "our DFT code", "known_error": "In our tests on 61 crystals, our DFT code and VASP agreed within 0.05 eV on a centre and 1 point on a share nine times in ten, but another choice of orbitals often changes a share by 10 to 60% of itself, and typically moves a centre by 0.1 eV, or by 0.3 for an early metal's d and 0.7 for a metal's p."}, "notes": ["Our DFT code projects the states on free atoms' orbitals, made orthogonal by Löwdin's method, and our own script averages over energy, so counts and shares are approximate.", "A shell's centre is the mean energy of the middle 80% of its filled states, over all its element's atoms, and its marks are the means around their 10% and 90% points. Its count includes its share of the bonds, so a formally empty shell has one too.", "In our tests against measurement (in arXiv:1505.05245 and arXiv:2007.11150), r²SCAN put the d states of Zn and Cd 1.6 to 3.2 eV too high.", "Energies are from the Fermi level, and states are counted down to −12 eV, or −17 for Ba 5p and Zn 3d. A shell may have gaps between its marks, so its centre is a mean and needn't be a level. Weight in a distant band can pull a mark far out, and the centre too.", "Densities of states are of both spins, and are converged to about 5%, except beside narrow peaks and in dips. Those at the Fermi level are averaged over about 0.1 eV, so beside a steep edge they take in its tail.", "The rest of the states lies in shells that aren't named, such as most elements' outer s, or in no orbital, as between the atoms. Most metals' empty p shells aren't projected on, so their neighbours' counts and shares take in part of that weight.", "The empty d shell of Ba is projected on for the shares, and not for the counts.", "The d shell of Ba is wide enough to take in part of the neighbours' states, so its weight at the Fermi level can be too high.", "These states are calculated without spin–orbit coupling, which would split Ba 5p and Ir 5d."], "structure": {"cell": {"a": 9.833}, "sites": [["Ba", "8c", 0.25, 0.25, 0.25], ["Ir", "4a", 0, 0, 0], ["Ag", "4b", 0.5, 0.5, 0.5], ["Zn", "24e", 0.2458, 0, 0]], "relaxed_in": "r²SCAN", "starting_structure": "a calculated one from the Alexandria database"}, "values": {"filled_shells": {"Ba 5p": {"electrons_per_atom": 6.0, "centre_eV": -14.44, "lower_mark_eV": -14.5, "upper_mark_eV": -14.4}, "Ir 5d": {"electrons_per_atom": 8.7, "centre_eV": -2.96, "lower_mark_eV": -5.2, "upper_mark_eV": -2.0}, "Ag 4d": {"electrons_per_atom": 9.8, "centre_eV": -5.7, "lower_mark_eV": -7.3, "upper_mark_eV": -5.3}, "Zn 3d": {"electrons_per_atom": 10.0, "centre_eV": -7.47, "lower_mark_eV": -7.8, "upper_mark_eV": -7.1}}, "states_at_the_fermi_level_per_eV_per_atom": 0.34, "mean_states_per_eV_per_atom_in_ranges_from_the_fermi_level": {"−1.5 to 0 eV": 0.31, "−0.3 to 0 eV": 0.21, "0 to 0.3 eV": 0.67, "0 to 1.5 eV": 0.52}, "shares_at_the_fermi_level_percent": {"Ba 5d": 61, "Ir 5d": 11, "Zn 3d": 1, "Ag 4d": 1, "the rest": 26}, "states_at_the_fermi_level_per_eV_per_atom_of_its_element": {"Ba 5d": 1.05, "Ir 5d": 0.38, "Ag 4d": 0.027, "Zn 3d": 0.006}}, "ground_state": {"method": "r²SCAN", "program": "our DFT code", "energy_above_hull_meV_per_atom": 94, "magnetic_order": "none"}, "notes_on_the_results": {"notes": ["Within 1.5 eV of the Fermi level the density of states, per eV and atom and averaged over about 0.1 eV, is highest (0.90) at +0.25 eV. It stays above half of that from +0.08 to +0.47 eV. Within 1.5 eV of the Fermi level it is lowest (0.16) at −0.30 eV."]}, "run_times": {"this_property": ["Our DFT code, r²SCAN single point with density of states, 2 runs (10 atoms, 6×6×6 k-mesh, 12×12×12 k-mesh for the density of states): 33 to 89 s each on 4 vCPUs (Intel Xeon).", "Of these, the runs added for the analysis of the shells (methods run: r²SCAN) used 5.9 vCPU-minutes.", "Of these, the runs added for the analysis of the Fermi level (methods run: r²SCAN) used 2.2 vCPU-minutes.", "A calculation may also rest on runs that weren't added for it."]}}